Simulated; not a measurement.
{"formula": "RbBiHg2Br8", "space_group": "P-1", "property": "electric field gradients and quadrupole couplings", "method": {"name": "r²SCAN+rVV10", "program": "dft", "known_error": "These runs use's own PAW data, which differ from the ground state's."}, "notes": ["Spin–orbit coupling is left out, which can move the gradients at and beside Bi and Hg. In our tests it moved some heavy elements' by next to nothing, and Bi's in Bi₂Se₃ by over half.", "We haven't compared a gradient at Hg with measurement, so the known error doesn't cover it."], "caution": "Some of these results are doubtful; see the notes after them.", "values": {"sites": {"Rb": {"Vzz_1e21_V_per_m2": -3.27, "asymmetry": 0.44, "isotope": "87Rb", "quadrupole_coupling_size_MHz": 10.6, "highest_NQR_line_MHz": 5.45}, "Bi": {"Vzz_1e21_V_per_m2": -14.4, "asymmetry": 0.44, "Vzz_axis": "towards a neighbouring Br", "isotope": "209Bi", "quadrupole_coupling_size_MHz": 147, "highest_NQR_line_MHz": 24.0}, "Hg": {"Vzz_1e21_V_per_m2": -33.8, "asymmetry": 0.37, "isotope": "201Hg", "quadrupole_coupling_size_MHz": 316, "highest_NQR_line_MHz": 162}, "Br1": {"Vzz_1e21_V_per_m2": -18.7, "asymmetry": 0.97, "isotope": "79Br", "quadrupole_coupling_size_MHz": 139, "highest_NQR_line_MHz": 79.8}, "Br2": {"Vzz_1e21_V_per_m2": -18.9, "asymmetry": 0.75, "isotope": "79Br", "quadrupole_coupling_size_MHz": 141, "highest_NQR_line_MHz": 76.7}, "Br3": {"Vzz_1e21_V_per_m2": -31.3, "asymmetry": 0.74, "isotope": "79Br", "quadrupole_coupling_size_MHz": 234, "highest_NQR_line_MHz": 127}, "Br4": {"Vzz_1e21_V_per_m2": 39.5, "asymmetry": 0.14, "isotope": "79Br", "quadrupole_coupling_size_MHz": 295, "highest_NQR_line_MHz": 148}}}, "structure": {"cell": {"a": 6.719, "b": 7.037, "c": 9.995, "alpha": 115.04, "beta": 93.07, "gamma": 101.09}, "sites": [["Rb", "1a", 0, 0, 0], ["Bi", "1b", 0, 0, 0.5], ["Hg", "2i", 0.4836, 0.2376, 0.794], ["Br", "2i", 0.0826, 0.703, 0.2147], ["Br", "2i", 0.1753, 0.8106, 0.6639], ["Br", "2i", 0.4, 0.2756, 0.5521], ["Br", "2i", 0.5093, 0.2789, 0.0593]], "relaxed_in": "r²SCAN+rVV10", "starting_structure": "a calculated one from the Alexandria database"}, "ground_state": {"method": "r²SCAN+rVV10", "program": "dft", "energy_above_hull_meV_per_atom": 47, "magnetic_order": "none"}, "notes_on_the_results": {"notes": ["The gradients are for atoms at rest. Vzz is the tensor's principal value of largest size. A coupling is the size of eQVzz/h, for the isotope's tabulated quadrupole moment Q (Stone, IAEA, INDC(NDS)-0833, 2021, and for Bi arXiv:2503.19488). A site's number counts its element's sites in the structure's order.", "By Löwdin's projections in the DFT code, Bi's p orbital along the axis of Vzz holds 0.70 electrons, and the two across it 0.66 each on average. These counts move charge from anions to cations, so they compare only between sites with like neighbours, and to about 0.03 electron. In our tests an imbalance of under 0.2 electron followed the gradient poorly.", "Where the asymmetry is near 1, Vzz's sign and axis say little.", "The remaining notes are on the crystal's structure and ground state.", "The crystal's relaxation moved far from the starting structure.", "Spin–orbit coupling narrows the gap in r²SCAN+rVV10 little, if at all. In our tests on such compounds of Pb, Bi or Po, that gap was typically 20 to 30% narrower than HSE06's, which may itself be too wide."]}, "run_times": {"this_property": ["r²SCAN+rVV10 single point with electric field gradients (12 atoms, 112 k-points): 89 s on 4 vCPUs (Intel Xeon).", "r²SCAN+rVV10 single point (12 atoms, 112 k-points): 34 s on 16 vCPUs (Intel Xeon).", "Together these used 15 vCPU-minutes."]}}